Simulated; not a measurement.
{"formula": "Sr5Sn2Bi", "space_group": "I4/mcm", "property": "magnetic ground state among collinear orders", "method": {"name": "r²SCAN", "program": "dft", "known_error": "On insulators without a U in our tests, it told rightly whether a magnet has a net moment or is an antiferromagnet in 124 of 135, missed measured ordered moments by 0.4 μB on average, and gave an order to 9 of 22 that really have none. Its competing phases and elements may have used any of our builds. Put on one zero, their energies agreed within 0.13 meV per atom in nine of ten, but about one magnetic run in fifty ended in another state."}, "notes": ["The moments are spins alone, and a site's is that within a sphere whose radius is about 0.4 of its atom's shortest bond.", "A label such as Sr2 counts that element's sites, in the structure's order.", "The values leave out spin–orbit coupling.", "Without spin–orbit coupling, the gap in r²SCAN of a compound of Pb, Bi or Po can be far wider than the real one, as it is in PbTe and Bi₂Te₃."], "caution": "Some of these results are doubtful; see the notes after them.", "structure": {"cell": {"a": 8.676, "c": 16.046}, "sites": [["Sr", "4c", 0, 0, 0], ["Sr", "16l", 0.1691, 0.6691, 0.1435], ["Sn", "8h", 0.3776, 0.8776, 0], ["Bi", "4a", 0, 0, 0.25]], "relaxed_in": "r²SCAN", "starting_structure": "a calculated one from the Alexandria database"}, "values": {"magnetic_order": "antiferromagnetic", "kind_of_order_is_decided_in_this_method": true, "net_moment_μB_per_formula_unit": 0.0, "site_moments_μB": {"Sr2": [0.04, -0.04], "Bi": [0.03, -0.03]}, "list_of_orders": [{"order": "the ground state's order (spins opposed in none of the Sr2–Sr2 pairs at 3.96 Å and all at 4.62 Å)", "energy_meV_per_magnetic_atom": -4.7}, {"order": "spins opposed in half of the Sr2–Sr2 pairs at 3.96 Å and half at 4.62 Å", "energy_meV_per_magnetic_atom": -4.4}, {"order": "spins opposed in all of the Sr2–Sr2 pairs at 3.96 Å and all at 4.62 Å", "energy_meV_per_magnetic_atom": -2.7}, {"order": "parallel spins", "energy_meV_per_magnetic_atom": 0}]}, "ground_state": {"method": "r²SCAN", "program": "dft", "energy_above_hull_meV_per_atom": 0}, "notes_on_the_results": {"notes": ["By their coarse meshes of k-points, the list's energies can be several meV off.", "Spins are parallel out to 4.56 Å, and opposed in all of the Sr2–Sr2 pairs at 4.61 Å and in none of the Bi–Bi pairs at 6.13 Å. Each spin is spread over several atoms or lies between them. The spin density's absolute value adds up to 0.90 μB per formula unit, and the moments within atomic spheres, without their signs, to 0.21. The state that counts as parallel spins has a net moment of 0.96 μB per formula unit.", "This is the lowest state found from 14 collinear starts. The list's distances and energies, per magnetic atom, are from rougher runs with fewer k-points, on the structure relaxed from parallel spins. With the two compared states relaxed and with the full k-points, this state lies 5.1 meV per magnetic atom below parallel spins. Most of the moment lies outside the spheres of the atoms that count as magnetic, so these energies aren't couplings between those atoms' spins. The list leaves out the starts that lost their opposed spins, or that were compared only on other k-points. In the list, the state at 0 is a metal. The atoms that count as magnetic here are 4/5 of the Sr and all of the Bi.", "The ground state's band edges weren't searched for again with spin–orbit coupling, so its gap with that may be too wide."]}}